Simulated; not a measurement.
{"formula": "Li2Ag(CO3)2", "space_group": "P-1", "property": "band gap", "method": {"name": "HSE06, without phonons or spin–orbit coupling", "program": "dft", "known_error": "We have no test on such magnets, and in our tests on 44 magnetic insulators of 3d metals HSE06 missed the measured gap by 0.7 eV on average."}, "notes": ["Whether the gap is direct is judged in the zone of the magnetic cell, which is twice as large as the crystal's primitive cell and folds its bands.", "The remaining notes are on the crystal's structure and ground state.", "r²SCAN can choose the wrong magnetic order, or give one to a crystal that really has none."], "caution": "The crystal's structure or ground state is in some doubt; see the notes after the results.", "values": {"band_gap_eV": 2.1, "gap_type": "indirect", "least_direct_gap_eV": 2.21, "sizes_of_the_largest_moments_within_atomic_spheres_μB": {"Ag": 0.53}}, "structure": {"cell": {"a": 4.785, "b": 4.951, "c": 5.837, "alpha": 77.01, "beta": 83.84, "gamma": 61.64}, "sites": [["Li", "2i", 0.2914, 0.463, 0.6486], ["Ag", "1a", 0, 0, 0], ["C", "2i", 0.3624, 0.2162, 0.2527], ["O", "2i", 0.0877, 0.2334, 0.233], ["O", "2i", 0.373, 0.4459, 0.3078], ["O", "2i", 0.3856, 0.0335, 0.7788]], "relaxed_in": "r²SCAN", "starting_structure": "a calculated one from the Alexandria database"}, "ground_state": {"method": "r²SCAN", "program": "dft", "energy_above_hull_meV_per_atom": 9, "band_gap_eV": 0.74, "magnetic_order": "antiferromagnetic", "kind_of_order_is_decided_in_this_method": false}, "notes_on_the_results": {"notes": ["The remaining notes are on the crystal's structure and ground state.", "The magnetic order is undecided, since the lowest states are too close to rank with confidence.", "The gap depends on the order: in r²SCAN and on the same k-points, another state, with a net moment of 1.0 μB per formula unit, has a gap that is 0.09 eV narrower."]}, "run_times": {"this_property": ["HSE06 single point with band energies (22 atoms, 36 k-points, bands at 6 k-points, spin-polarised): 52 s on 16 vCPUs (Intel Xeon)."]}}